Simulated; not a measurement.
{"material": "amorphous Zr₀.₇Hf₀.₃O₁.₂₂N₀.₅₂ on 4H-SiC", "family": "amorphous insulators on GaN and silicon carbide", "design": {"channel": "4H-SiC", "host": "Zr", "guest": "Hf", "share": 0.3, "nitrogen": 0.3}, "what": "one cell of amorphous Zr₀.₇Hf₀.₃O₁.₂₂N₀.₅₂", "formula": "Hf11Zr26N20O44", "method": "Quenched from the melt with the learned potential PET-MAD, which also gave the vibrations, and relaxed with its cell in r²SCAN (our DFT code). The gap with vibrations is from one snapshot, so its difference from the gap at rest is noisy. A gap is at Γ. It passes over one filled level for every 20 anions, and up to as many empty ones that are spread over fewer than ten atoms. The optical permittivity is from r²SCAN in VASP.", "check_against_measurements": {"summary": "Barriers for holes were compared with 18 photoemission values from three groups, mostly of simple oxides on GaN. A change of insulator within one group's values was 0.63 eV off, against 1.03 eV for predicting no change, but among the metal oxides alone it was hardly better than predicting no change. Barriers for electrons failed the same check (1.6 eV off, no better than no change), and oxynitrides, the interface's own dipole and the other properties are unchecked.", "properties": {"barrier for holes": {"bar": "missed, with an error in a change of 0.63 eV, where 0.5 was allowed and predicting no change gives 1.03", "least_change_taken_as_resolved": "0.65 eV"}}, "failed": {"barrier for electrons": "an error in a change of 1.63 eV, against a bar of 0.50 and 1.60 for predicting no change"}}, "known_limit": "Against 12 measured cases on GaN and SiC, ten of this method's conduction edges were within about 0.8 eV, as often high as low. MgO's was about 3 eV too low, and that of an oxide of Al and Ti 1.5 eV too high. So a change in the barrier for electrons between insulators was no better than predicting none.", "caveats": ["By our own rule, a cell is partly crystallised if its cations' strongest Bragg peak is over half a perfect crystal's. Glassy ones have 0.15 to 0.4 of it, and some lie between.", "The hybrid's gaps of these glasses can miss those of real films by about 2 eV either way. Silica's is 9.9 eV against a measured 8.9 (Afanas'ev and Stesmans, 2000), and MgO's barriers on GaN are 2.3 eV for holes and 0.1 for electrons, against a measured 1.2 and 2.8 (Supardan and colleagues, 2019)."], "quench_ps": 14.1, "partly_crystallised": false, "density_g_cm3": 6.551, "optical_permittivity_zz": 5.417, "gap_ev": {"r2scan": 2.964, "hse06": 3.758, "dielectric_dependent_pbe0": 3.99, "dielectric_dependent_pbe0_with_vibrations": 3.868}, "cations": {"Hf": {"anions_around": 6.0, "median_bond_angstrom": 2.112}, "Zr": {"anions_around": 6.077, "median_bond_angstrom": 2.149}}, "largest_force_left_ev_angstrom": 0.045, "structure_from_learned_potential": {"lattice_angstrom": [[11.065, 0.0, 0.0], [0.0, 11.065, 0.0], [0.0, 0.0, 11.065]], "sites_fractional": [["Hf", 0.8214, 0.3719, 0.6988], ["Zr", 0.7548, 0.7469, 0.6391], ["Zr", 0.3129, 0.5425, 0.3211], ["N", 0.5651, 0.7644, 0.6668], ["Zr", 0.7096, 0.1448, 0.8964], ["O", 0.1554, 0.5359, 0.2034], ["N", 0.6006, 0.0529, 0.7498], ["Zr", 0.0376, 0.1336, 0.7249], ["O", 0.2538, 0.5263, 0.9528], ["O", 0.0128, 0.6101, 0.0088], ["O", 0.2233, 0.079, 0.7098], ["Hf", 0.4991, 0.9918, 0.3752], ["O", 0.0329, 0.8882, 0.3793], ["N", 0.71, 0.6532, 0.4663], ["N", 0.6935, 0.9589, 0.9583], ["Zr", 0.1573, 0.288, 0.2186], ["O", 0.5063, 0.4333, 0.0699], ["Zr", 0.2635, 0.0117, 0.1416], ["Hf", 0.162, 0.5708, 0.5955], ["Hf", 0.8733, 0.9214, 0.8585], ["Zr", 0.5709, 0.8698, 0.8286], ["Zr", 0.2114, 0.9217, 0.8402], ["O", 0.8138, 0.404, 0.5032], ["O", 0.4982, 0.7238, 0.9396], ["O", 0.425, 0.2608, 0.7962], ["O", 0.9738, 0.2851, 0.6468], ["O", 0.5597, 0.2104, 0.0055], ["Zr", 0.9613, 0.5064, 0.1654], ["Hf", 0.4828, 0.7698, 0.1153], ["O", 0.4225, 0.0007, 0.5529], ["Zr", 0.5303, 0.6093, 0.4984], ["Zr", 0.1784, 0.6778, 0.0801], ["Hf", 0.4151, 0.0963, 0.7152], ["O", 0.8869, 0.6362, 0.2863], ["O", 0.5531, 0.4178, 0.5462], ["N", 0.9728, 0.3662, 0.2893], ["Hf", 0.9796, 0.2798, 0.4572], ["Hf", 0.6619, 0.2979, 0.4583], ["O", 0.3523, 0.216, 0.5729], ["Zr", 0.2214, 0.822, 0.3713], ["O", 0.0398, 0.0849, 0.5408], ["N", 0.2015, 0.8863, 0.5509], ["Zr", 0.8895, 0.5708, 0.455], ["O", 0.504, 0.5495, 0.3275], ["O", 0.5813, 0.1367, 0.4605], ["N", 0.7938, 0.4457, 0.1191], ["O", 0.6959, 0.3309, 0.8323], ["Zr", 0.3844, 0.3829, 0.6447], ["Zr", 0.3616, 0.6292, 0.8457], ["O", 0.1801, 0.0372, 0.9675], ["N", 0.8312, 0.9257, 0.6375], ["N", 0.8122, 0.1543, 0.0822], ["O", 0.1516, 0.2322, 0.4039], ["O", 0.3499, 0.6659, 0.1718], ["Zr", 0.1139, 0.4128, 0.891], ["O", 0.8112, 0.5554, 0.6864], ["O", 0.2319, 0.7616, 0.9256], ["Zr", 0.4758, 0.2593, 0.1676], ["Zr", 0.9167, 0.6115, 0.8394], ["N", 0.0772, 0.1049, 0.1816], ["N", 0.3077, 0.0031, 0.3355], ["O", 0.5685, 0.8783, 0.2394], ["O", 0.9644, 0.9327, 0.0118], ["N", 0.392, 0.9195, 0.7876], ["O", 0.3315, 0.5057, 0.511], ["O", 0.9487, 0.7152, 0.5537], ["O", 0.2177, 0.4324, 0.7108], ["Zr", 0.6947, 0.0118, 0.137], ["N", 0.8884, 0.1161, 0.8423], ["Hf", 0.0096, 0.8918, 0.5581], ["Hf", 0.8124, 0.2822, 0.2154], ["O", 0.1113, 0.2364, 0.8549], ["Zr", 0.6954, 0.0427, 0.5895], ["N", 0.1584, 0.8378, 0.1784], ["Zr", 0.7162, 0.7822, 0.3148], ["O", 0.178, 0.6472, 0.4182], ["O", 0.932, 0.4249, 0.8441], ["O", 0.7385, 0.2204, 0.6186], ["Zr", 0.6315, 0.4997, 0.1834], ["O", 0.6526, 0.9097, 0.4526], ["O", 0.6448, 0.6838, 0.1676], ["Zr", 0.995, 0.9367, 0.1997], ["O", 0.8265, 0.1983, 0.3853], ["N", 0.0627, 0.3374, 0.0598], ["O", 0.546, 0.1009, 0.2275], ["N", 0.4085, 0.7548, 0.4373], ["O", 0.2935, 0.684, 0.6859], ["N", 0.6341, 0.3321, 0.2749], ["N", 0.8125, 0.9104, 0.2332], ["Hf", 0.3824, 0.8263, 0.6061], ["O", 0.0415, 0.9276, 0.7572], ["N", 0.4684, 0.497, 0.7785], ["Zr", 0.0094, 0.1562, 0.0086], ["O", 0.0384, 0.4666, 0.5129], ["O", 0.3085, 0.1918, 0.1311], ["N", 0.7982, 0.7546, 0.8266], ["Zr", 0.5318, 0.3723, 0.8944], ["O", 0.3312, 0.3703, 0.2652], ["O", 0.4027, 0.9219, 0.0702], ["Zr", 0.2348, 0.085, 0.4968], ["O", 0.0666, 0.6166, 0.7517]]}, "structure_after_r2scan": {"lattice_angstrom": [[10.784, 0.145, -0.043], [0.145, 11.172, -0.119], [-0.043, -0.119, 11.196]], "sites_fractional": [["Hf", 0.8184, 0.3757, 0.6997], ["Zr", 0.7592, 0.7437, 0.6331], ["Zr", 0.3121, 0.5461, 0.3265], ["N", 0.5664, 0.7546, 0.658], ["Zr", 0.7058, 0.1408, 0.8942], ["O", 0.1555, 0.5426, 0.204], ["N", 0.6067, 0.0513, 0.7475], ["Zr", 0.0397, 0.1338, 0.7272], ["O", 0.2542, 0.525, 0.962], ["O", 0.0108, 0.6026, 0.0095], ["O", 0.2245, 0.0773, 0.7117], ["Hf", 0.503, 0.9946, 0.3708], ["O", 0.0252, 0.8901, 0.3751], ["N", 0.7167, 0.6499, 0.4624], ["N", 0.6907, 0.9579, 0.9538], ["Zr", 0.1583, 0.2879, 0.227], ["O", 0.5029, 0.4325, 0.0737], ["Zr", 0.2643, 0.0131, 0.1433], ["Hf", 0.1514, 0.5894, 0.5963], ["Hf", 0.8804, 0.9193, 0.8575], ["Zr", 0.5768, 0.857, 0.8304], ["Zr", 0.2168, 0.9172, 0.8437], ["O", 0.8144, 0.405, 0.5059], ["O", 0.4957, 0.72, 0.9319], ["O", 0.424, 0.2649, 0.7962], ["O", 0.9773, 0.2874, 0.6513], ["O", 0.5588, 0.2114, 0.0054], ["Zr", 0.9587, 0.5042, 0.1634], ["Hf", 0.4799, 0.7673, 0.1067], ["O", 0.4275, 0.002, 0.5525], ["Zr", 0.5346, 0.6088, 0.5037], ["Zr", 0.1765, 0.6781, 0.0814], ["Hf", 0.4169, 0.0986, 0.7163], ["O", 0.8822, 0.6362, 0.2799], ["O", 0.5522, 0.4149, 0.5477], ["N", 0.9732, 0.3786, 0.3003], ["Hf", 0.981, 0.2818, 0.4639], ["Hf", 0.6635, 0.2956, 0.4566], ["O", 0.3481, 0.2177, 0.5781], ["Zr", 0.2241, 0.8211, 0.3668], ["O", 0.0377, 0.0857, 0.5432], ["N", 0.2047, 0.8914, 0.5413], ["Zr", 0.8963, 0.5631, 0.4436], ["O", 0.5059, 0.5422, 0.3328], ["O", 0.585, 0.1366, 0.4563], ["N", 0.7919, 0.4358, 0.1185], ["O", 0.6976, 0.3252, 0.8324], ["Zr", 0.3839, 0.3873, 0.6448], ["Zr", 0.3451, 0.6173, 0.8363], ["O", 0.1783, 0.0385, 0.9673], ["N", 0.8333, 0.9186, 0.6318], ["N", 0.8143, 0.1451, 0.0849], ["O", 0.1524, 0.2294, 0.4043], ["O", 0.3503, 0.6718, 0.1794], ["Zr", 0.1112, 0.413, 0.9036], ["O", 0.8048, 0.5572, 0.6915], ["O", 0.2363, 0.76, 0.931], ["Zr", 0.4746, 0.2616, 0.1666], ["Zr", 0.9065, 0.6152, 0.8439], ["N", 0.0751, 0.1088, 0.1823], ["N", 0.3086, 0.0021, 0.3351], ["O", 0.5628, 0.8758, 0.2353], ["O", 0.9687, 0.9139, 0.0093], ["N", 0.397, 0.9222, 0.7843], ["O", 0.3243, 0.5083, 0.5145], ["O", 0.9642, 0.707, 0.5473], ["O", 0.2277, 0.4657, 0.7268], ["Zr", 0.6898, 0.0106, 0.1308], ["N", 0.893, 0.1109, 0.8475], ["Hf", 0.0105, 0.8924, 0.552], ["Hf", 0.8168, 0.2784, 0.2157], ["O", 0.1124, 0.2407, 0.8578], ["Zr", 0.6975, 0.0427, 0.5878], ["N", 0.1603, 0.8427, 0.1776], ["Zr", 0.7165, 0.7791, 0.3095], ["O", 0.1706, 0.6524, 0.4164], ["O", 0.9314, 0.429, 0.8437], ["O", 0.7439, 0.2188, 0.6149], ["Zr", 0.6289, 0.4974, 0.1882], ["O", 0.6545, 0.9063, 0.4481], ["O", 0.6404, 0.6782, 0.1649], ["Zr", 0.9913, 0.9405, 0.1975], ["O", 0.833, 0.201, 0.3835], ["N", 0.0599, 0.3375, 0.0663], ["O", 0.5402, 0.1006, 0.2251], ["N", 0.4065, 0.7444, 0.4391], ["O", 0.2848, 0.701, 0.6867], ["N", 0.6363, 0.3269, 0.2742], ["N", 0.8076, 0.9038, 0.2232], ["Hf", 0.3863, 0.8295, 0.604], ["O", 0.0466, 0.9277, 0.7536], ["N", 0.477, 0.4977, 0.7772], ["Zr", 0.0136, 0.1587, 0.0093], ["O", 0.0437, 0.4654, 0.5239], ["O", 0.3055, 0.1919, 0.1325], ["N", 0.7868, 0.7624, 0.8225], ["Zr", 0.5307, 0.3747, 0.8963], ["O", 0.3298, 0.3702, 0.2703], ["O", 0.4025, 0.9229, 0.063], ["Zr", 0.236, 0.0836, 0.4977], ["O", 0.0554, 0.6354, 0.7574]]}, "run_times": ["r²SCAN and HSE06 on the channel's crystal in our DFT code (8 atoms): 8 s on 16 vCPUs (Intel Xeon).", "melt, quench and vibrations of the glass with PET-MAD, 6 runs (101 atoms): 1,932 to 2,300 s each on 4 vCPUs (AMD EPYC).", "r²SCAN relaxation of the glass in our DFT code, 6 runs (101 atoms): 90 to 422 s each on 16 vCPUs (AMD EPYC, Intel Xeon).", "levels of the glass in our DFT code, once with HSE06 and twice with dielectric-dependent PBE0, 6 runs (101 atoms): 323 to 860 s each on 16 vCPUs (AMD EPYC, Intel Xeon).", "melt and quench of the insulator on the channel with PET-MAD, 10 runs (277 atoms): 632 to 1,728 s each on 16 vCPUs (AMD EPYC, Intel Xeon).", "r²SCAN relaxation of the stack in our DFT code, 10 runs (373 atoms): 204 to 708 s each on 16 vCPUs (AMD EPYC, Intel Xeon)."]}